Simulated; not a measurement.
{"formula": "InCl", "space_group": "P2_13", "property": "relaxed structure and ground state", "method": {"name": "r²SCAN+D3", "program": "dft", "in_general": "The crystal is relaxed with density functional theory in a plane-wave PAW code, using r²SCAN+D3, with spin. That is r²SCAN, a meta-GGA functional, with the D3(BJ) correction for dispersion forces. DFT starts from a learned potential's guess (PET-MAD or PET-OMat) where that lies near the starting structure, and from the starting structure too where the guess goes far. A few collinear magnetic orders are tried wherever a moment survives, and the relaxation keeps the starting symmetry unless such an order lowers it. All this is at 0 K, for perfectly ordered crystals, without zero-point energy, spin–orbit coupling or a Hubbard U. D3 adds an attraction between pairs of atoms, whose strength goes by their elements and their numbers of neighbours. It is used with Becke–Johnson damping and without its three-body term. D4 has one, but its pair terms differ too, since they depend on charges and have other fitted numbers. In the binding between layers, chains or molecules, that difference outweighed the triples in about half of 38 crystals that we compared. For some elements the pairs' strength can change abruptly with the number of neighbours, which put steps of up to 75 meV per atom in the energies of their measured crystals as we scaled the cells. Such steps turned up with Cr, Mn, Fe, Co, Ni, Ge, Mo, Tc, Ru, Pd, In, Sn, W, Re, Tl and Pb, though seldom with some of them."}, "notes": ["The dispersion term of r²SCAN+D3 can change abruptly with an atom's number of neighbours. As we scaled measured crystals' cells, this put steps of up to 5 meV per atom in the energies of some with In. We didn't check this crystal or its elements' references for such a step. One could make its cell and energy wrong."], "structure": {"cell": {"a": 12.196}, "sites": [["In", "4a", 0.0339, 0.0339, 0.0339], ["In", "4a", 0.4645, 0.4645, 0.4645], ["In", "12b", 0.0311, 0.7493, 0.7834], ["In", "12b", 0.0273, 0.7543, 0.2843], ["Cl", "4a", 0.207, 0.207, 0.207], ["Cl", "4a", 0.8027, 0.8027, 0.8027], ["Cl", "12b", -0.0063, 0.3043, 0.9428], ["Cl", "12b", 0.0159, 0.3059, 0.4392]], "relaxed_in": "r²SCAN+D3", "starting_structure": "a measured one from the Crystallography Open Database", "before_relaxation": {"space_group": "P2_13", "cell": {"a": 12.368}, "sites": [["In", "4a", 0.032, 0.032, 0.032], ["In", "4a", 0.469, 0.469, 0.469], ["In", "12b", 0.028, 0.752, 0.778], ["In", "12b", 0.0292, 0.7487, 0.2788], ["Cl", "4a", 0.2029, 0.2029, 0.2029], ["Cl", "4a", 0.7983, 0.7983, 0.7983], ["Cl", "12b", 0.004, 0.304, 0.9472], ["Cl", "12b", 0.0097, 0.3025, 0.45]]}}, "values": {"volume_Å3_per_atom": 28.35, "density_g_per_cm3": 4.4, "formation_energy_eV_per_atom": -1.005, "band_gap_eV": 2.32, "least_direct_gap_eV": 2.32, "magnetic_order": "none"}, "measured": ["Measured at an unlisted temperature: a = 12.368 Å (Acta Crystallographica 20, 905, 1966; COD 2310999). The relaxed volume is 4.1% smaller. In the measured cell, the relaxed fractional coordinates put every atom within 0.16 Å of its measured place."], "notes_on_the_results": {"notes": ["Relaxed InCl: space group P2_13, 64 atoms in the primitive cell, 28.35 Å³ per atom, 4.40 g/cm³", "Neighbours: In1 and In2 have 3 Cl at 2.87 to 2.88 Å and 3 In at 3.42 to 3.56 Å. In3 has 6 Cl (3 at 2.86 to 2.90 and 3 at 3.37 to 3.59 Å) and 3 In (1 at 3.42 and 2 at 3.52 Å). In4 has 5 Cl at 2.85 to 3.39 Å and 3 In (2 at 3.54 and 1 at 3.56 Å) [1 more Cl at 3.59 Å]. Cl1 has 6 In (3 at 2.92 and 3 at 3.37 Å). Cl2 and Cl4 have 3 In at 2.85 to 2.90 Å. Cl3 has 5 In at 2.86 to 3.39 Å.", "Formation energy: −1.005 eV per atom, from fcc In (space group Fm-3m, not its usual form) and Cl₂ molecules.", "Magnetism: no moments survive from a start with parallel spins.", "Band gap (r²SCAN+D3): 2.32 eV, direct, at a point near k = (0.23, 0, 0.17). Here k is in the reciprocal axes of the conventional cell."]}, "run_times": {"this_calculation": ["The learned potential PET-MAD, first guess at the structure, which DFT may not use (64 atoms): 14 s on 4 vCPUs (AMD EPYC).", "r²SCAN+D3 single point (64 atoms, 2×2×2 k-mesh, spin-polarised): 70 s on 16 vCPUs (AMD EPYC).", "r²SCAN+D3 relaxation, 2 runs (64 atoms): 20 s (3×3×3 k-mesh, 2 steps) and 41 s (2×2×2 k-mesh, 8 steps) on 16 vCPUs (AMD EPYC).", "r²SCAN+D3 single point with band energies, 4 runs (64 atoms, 2×2×2 k-mesh): from 27 s (bands at 7 k-points) to 1.8 min (bands at 25 k-points) on 16 vCPUs, summing to 3.8 min.", "s-dftd3, D3 dispersion energies at several volumes (64 atoms): 1 s on 4 vCPUs (Intel Xeon).", "Together these used 96 vCPU-minutes."]}}